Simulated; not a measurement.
{"series": "Core levels after adsorption of the metal carbonyls on bare Mo(110)", "what_changes": "the metal", "about": "These values are gathered from the members' own records, and the series may have further members that aren't given here. A pair of members is compared in the methods that have both. The methods disagree on it if two put it in opposite orders, each by more than any stated margin, and it's otherwise too close to tell if one is within that margin. Signs are counted likewise. A percentage is null where the mean size is within the margin. Agreement between methods doesn't show that they're right.", "quantities": [{"quantity": "shift of the named atom's line from the free molecule's, in eV", "methods_and_checks": ["Plane-wave PAW DFT in VASP 6.6.1, as the difference of total energies with and without a core hole, corrected on a surface for the hole's periodic images. Each functional takes the same structure, which r²SCAN+rVV10 in our DFT code relaxed, mostly from a learned potential's proposal. Each element's binding energies are tied to one measured line, so the functionals' agreement on their size shows little, and it's their changes between members that test them. The runs have a frozen core, and on our test molecules r²SCAN's 2p shifts of Al, Si, P and S were on average 6 to 7% larger than all-electron PySCF's, by up to 0.6 eV, and some metals' were off by as large a share or more. A small shift whose initial- and final-state parts nearly cancel can be off by a larger one. A member with unlike atoms of an element gives the sort that its note names. Unless the quantity names an element, that atom can be of another element from one member to the next, as the one that binds comes first. Outside metals each face has its own zero, its vacuum level, so a change of binding energy between faces includes that of their potentials, and spectra wouldn't show it as it stands. Members can differ in their site and coverage, and their own records have the known errors."], "members": [{"member": "Cr(CO)6", "note": "2p3/2 of Cr in Cr(CO)6, bonded to 6 C; counted from free Cr(CO)6's Cr bonded to 6 C; its sort is unchecked against measurements", "r²SCAN": -2.71, "RPBE": -2.75, "PBEsol": -2.59}, {"member": "Mo(CO)6", "note": "", "r²SCAN": -2.16, "RPBE": -2.2, "PBEsol": -2.03}], "agreement": {"margin": 0.1, "all methods": {"on_each_member's_sign": {"agree": 2, "disagree": 0}, "on_each_pair's_order": {"agree": 1, "disagree": 0}}, "RPBE against r²SCAN": {"on_each_member's_sign": {"agree": 2, "disagree": 0}, "on_each_pair's_order": {"agree": 1, "disagree": 0}, "mean_difference": -0.04, "mean_absolute_difference_as_percent_of_the_mean_size": 1.6, "mean_absolute_difference_in_changes_between_members_as_percent_of_their_mean_size": 0.0}, "PBEsol against r²SCAN": {"on_each_member's_sign": {"agree": 2, "disagree": 0}, "on_each_pair's_order": {"agree": 1, "disagree": 0}, "mean_difference": 0.125, "mean_absolute_difference_as_percent_of_the_mean_size": 5.1, "mean_absolute_difference_in_changes_between_members_as_percent_of_their_mean_size": 1.8}}}, {"quantity": "O 1s binding energy from the Fermi level, in eV", "methods_and_checks": ["Plane-wave PAW DFT in VASP 6.6.1, as the difference of total energies with and without a core hole, corrected on a surface for the hole's periodic images. Each functional takes the same structure, which r²SCAN+rVV10 in our DFT code relaxed, mostly from a learned potential's proposal. Each element's binding energies are tied to one measured line, so the functionals' agreement on their size shows little, and it's their changes between members that test them. The runs have a frozen core, and on our test molecules r²SCAN's 2p shifts of Al, Si, P and S were on average 6 to 7% larger than all-electron PySCF's, by up to 0.6 eV, and some metals' were off by as large a share or more. A small shift whose initial- and final-state parts nearly cancel can be off by a larger one. A member with unlike atoms of an element gives the sort that its note names. Unless the quantity names an element, that atom can be of another element from one member to the next, as the one that binds comes first. Outside metals each face has its own zero, its vacuum level, so a change of binding energy between faces includes that of their potentials, and spectra wouldn't show it as it stands. Members can differ in their site and coverage, and their own records have the known errors."], "members": [{"member": "Cr(CO)6", "note": "1s of O in Cr(CO)6, bonded to C, and to 2 Mo of the surface; its sort is unchecked against measurements", "r²SCAN": 531.28, "RPBE": 531.33, "PBEsol": 531.51}, {"member": "Mo(CO)6", "note": "", "r²SCAN": 531.15, "RPBE": 531.2, "PBEsol": 531.37}, {"member": "W(CO)6", "note": "1s of O in W(CO)6, bonded to C, and to 2 Mo of the surface; its own record has a doubt; its sort is unchecked against measurements", "r²SCAN": 531.13, "RPBE": 531.18, "PBEsol": 531.36}], "agreement": {"margin": 0.1, "all methods": {"on_each_member's_sign": {"agree": 3, "disagree": 0}, "on_each_pair's_order": {"agree": 2, "disagree": 0, "too_close_to_tell": 1}}, "RPBE against r²SCAN": {"on_each_member's_sign": {"agree": 3, "disagree": 0}, "on_each_pair's_order": {"agree": 2, "disagree": 0, "too_close_to_tell": 1}, "mean_difference": 0.05, "mean_absolute_difference_as_percent_of_the_mean_size": 0.0, "mean_absolute_difference_in_changes_between_members_as_percent_of_their_mean_size": null}, "PBEsol against r²SCAN": {"on_each_member's_sign": {"agree": 3, "disagree": 0}, "on_each_pair's_order": {"agree": 2, "disagree": 0, "too_close_to_tell": 1}, "mean_difference": 0.227, "mean_absolute_difference_as_percent_of_the_mean_size": 0.0, "mean_absolute_difference_in_changes_between_members_as_percent_of_their_mean_size": null}}}, {"quantity": "C 1s binding energy from the Fermi level, in eV", "methods_and_checks": ["Plane-wave PAW DFT in VASP 6.6.1, as the difference of total energies with and without a core hole, corrected on a surface for the hole's periodic images. Each functional takes the same structure, which r²SCAN+rVV10 in our DFT code relaxed, mostly from a learned potential's proposal. Each element's binding energies are tied to one measured line, so the functionals' agreement on their size shows little, and it's their changes between members that test them. The runs have a frozen core, and on our test molecules r²SCAN's 2p shifts of Al, Si, P and S were on average 6 to 7% larger than all-electron PySCF's, by up to 0.6 eV, and some metals' were off by as large a share or more. A small shift whose initial- and final-state parts nearly cancel can be off by a larger one. A member with unlike atoms of an element gives the sort that its note names. Unless the quantity names an element, that atom can be of another element from one member to the next, as the one that binds comes first. Outside metals each face has its own zero, its vacuum level, so a change of binding energy between faces includes that of their potentials, and spectra wouldn't show it as it stands. Members can differ in their site and coverage, and their own records have the known errors."], "members": [{"member": "Cr(CO)6", "note": "1s of C in Cr(CO)6, bonded to O and Cr, and to 3 Mo of the surface; its sort is unchecked against measurements", "r²SCAN": 284.55, "RPBE": 284.64, "PBEsol": 284.86}, {"member": "Mo(CO)6", "note": "", "r²SCAN": 284.46, "RPBE": 284.51, "PBEsol": 284.74}, {"member": "W(CO)6", "note": "1s of C in W(CO)6, bonded to O and W, and to 3 Mo of the surface; the mean of 2 at 284.26 and 1 at 284.90 in r²SCAN; its own record has a doubt; its sort is unchecked against measurements", "r²SCAN": 284.47, "RPBE": 284.53, "PBEsol": 284.75}], "agreement": {"margin": 0.1, "all methods": {"on_each_member's_sign": {"agree": 3, "disagree": 0}, "on_each_pair's_order": {"agree": 0, "disagree": 0, "too_close_to_tell": 3}}, "RPBE against r²SCAN": {"on_each_member's_sign": {"agree": 3, "disagree": 0}, "on_each_pair's_order": {"agree": 0, "disagree": 0, "too_close_to_tell": 3}, "mean_difference": 0.0667, "mean_absolute_difference_as_percent_of_the_mean_size": 0.0, "mean_absolute_difference_in_changes_between_members_as_percent_of_their_mean_size": null}, "PBEsol against r²SCAN": {"on_each_member's_sign": {"agree": 3, "disagree": 0}, "on_each_pair's_order": {"agree": 0, "disagree": 0, "too_close_to_tell": 3}, "mean_difference": 0.29, "mean_absolute_difference_as_percent_of_the_mean_size": 0.1, "mean_absolute_difference_in_changes_between_members_as_percent_of_their_mean_size": null}}}, {"quantity": "shift from the substrate's own line, of a surface atom that the species has changed, in eV", "methods_and_checks": ["Plane-wave PAW DFT in VASP 6.6.1, as the difference of total energies with and without a core hole, corrected on a surface for the hole's periodic images. Each functional takes the same structure, which r²SCAN+rVV10 in our DFT code relaxed, mostly from a learned potential's proposal. Each element's binding energies are tied to one measured line, so the functionals' agreement on their size shows little, and it's their changes between members that test them. The runs have a frozen core, and on our test molecules r²SCAN's 2p shifts of Al, Si, P and S were on average 6 to 7% larger than all-electron PySCF's, by up to 0.6 eV, and some metals' were off by as large a share or more. A small shift whose initial- and final-state parts nearly cancel can be off by a larger one. A member with unlike atoms of an element gives the sort that its note names. Unless the quantity names an element, that atom can be of another element from one member to the next, as the one that binds comes first. Outside metals each face has its own zero, its vacuum level, so a change of binding energy between faces includes that of their potentials, and spectra wouldn't show it as it stands. Members can differ in their site and coverage, and their own records have the known errors."], "members": [{"member": "Cr(CO)6", "note": "3d5/2 of surface Mo bonded to 10 Mo, and to O and C of the species; its sort is unchecked against measurements", "r²SCAN": -0.03, "RPBE": -0.05, "PBEsol": -0.05}, {"member": "Mo(CO)6", "note": "3d5/2 of surface Mo bonded to 10 Mo, and to 2 C of the species; its own record has a doubt; its sort is unchecked against measurements", "r²SCAN": -0.31, "RPBE": -0.31, "PBEsol": -0.32}, {"member": "W(CO)6", "note": "3d5/2 of surface Mo bonded to 10 Mo, and to 2 C of the species; its own record has a doubt; its sort is unchecked against measurements", "r²SCAN": -0.31, "RPBE": -0.31, "PBEsol": -0.32}], "agreement": {"margin": 0.1, "all methods": {"on_each_member's_sign": {"agree": 2, "disagree": 0, "too_close_to_tell": 1}, "on_each_pair's_order": {"agree": 2, "disagree": 0, "too_close_to_tell": 1}}, "RPBE against r²SCAN": {"on_each_member's_sign": {"agree": 2, "disagree": 0, "too_close_to_tell": 1}, "on_each_pair's_order": {"agree": 2, "disagree": 0, "too_close_to_tell": 1}, "mean_difference": -0.00667, "mean_absolute_difference_as_percent_of_the_mean_size": 3.1, "mean_absolute_difference_in_changes_between_members_as_percent_of_their_mean_size": 7.1}, "PBEsol against r²SCAN": {"on_each_member's_sign": {"agree": 2, "disagree": 0, "too_close_to_tell": 1}, "on_each_pair's_order": {"agree": 2, "disagree": 0, "too_close_to_tell": 1}, "mean_difference": -0.0133, "mean_absolute_difference_as_percent_of_the_mean_size": 6.2, "mean_absolute_difference_in_changes_between_members_as_percent_of_their_mean_size": 3.6}}}]}